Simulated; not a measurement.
{"formula": "KHg2GaBr4", "space_group": "Fddd", "property": "relaxed structure and formation energy", "method": {"name": "r²SCAN+rVV10", "program": "our DFT code", "known_error": "On crystals of molecules or chains in our tests, it missed measured formation enthalpies by 0.07 eV per atom and volumes by 3% on average. Its competing phases and elements may have used any of our builds. Put on one zero, their energies agreed within 0.13 meV per atom in nine of ten, but about one magnetic run in fifty ended in another state."}, "notes": ["A learned potential took the relaxation's first steps, and DFT finished it. No distortion of lower symmetry was looked for, except any that an order of spins or orbitals brings, so the crystal may be unstable against one.", "The values with spin–orbit coupling rest on a further run, with no atom moved. All the others leave it out. In our tests on six compounds, our DFT code and VASP differed by 0.01 eV per atom on average in the coupling's effect on the formation energy.", "The hull is built from a list of measured and predicted phases of these elements, in the same method. Most of those were relaxed by a learned potential and then loosely by DFT, which in a few left the potential's cell as it was.", "Our list of phases has no other structure of this formula, so none was compared.", "The gap of a halide in r²SCAN+rVV10 is typically 25 to 35% too narrow, by our tests."], "structure": {"origin_choice": 2, "cell": {"a": 8.008, "b": 11.85, "c": 25.169}, "sites": [["K", "8a", 0.125, 0.125, 0.125], ["Hg", "16g", 0.125, 0.125, 0.2803], ["Ga", "8b", 0.125, 0.125, 0.625], ["Br", "32h", 0.0466, 0.2642, 0.8214]], "relaxed_in": "r²SCAN+rVV10", "before_relaxation": {"source": "a calculated one from the Alexandria database", "space_group": "Fddd", "origin_choice": 2, "cell": {"a": 8.183, "b": 12.737, "c": 27.573}, "sites": [["K", "8a", 0.125, 0.125, 0.125], ["Hg", "16g", 0.125, 0.125, 0.2743], ["Ga", "8b", 0.125, 0.125, 0.625], ["Br", "32h", 0.045, 0.2689, 0.8258]]}}, "values": {"formation_energy_eV_per_atom": -0.861, "energy_above_hull_meV_per_atom": 152, "cohesive_energy_eV_per_atom": 2.28, "band_gap_eV": 3.31, "gap_is_direct": false, "least_direct_gap_eV": 3.38, "density_g_per_cm3": 4.61, "volume_Å3_per_atom": 37.32, "magnetic_order": "none", "formation_energy_with_spin_orbit_eV_per_atom": -0.836, "band_gap_with_spin_orbit_eV": 3.24, "least_direct_gap_with_spin_orbit_eV": 3.3, "dimensions_of_bonding": 1, "is_polar": false, "nearest_neighbours_Å": {"Ga–Br": 2.33, "K–Br": 3.23, "Hg–Hg": 3.89}, "neighbours": {"K": "4 Br at 3.23 Å and 2 Hg at 3.91 Å [KBr₄, with angles of 71, 131 and 132°]", "Hg": "2 Hg at 3.89 Å and 1 K at 3.91 Å", "Ga": "4 Br at 2.33 Å [GaBr₄ tetrahedron]", "Br": "1 Ga at 2.33 Å and 1 K at 3.23 Å"}, "lowest_mixture_of_other_formulas": [{"formula": "KGaBr4", "space_group": "R3c", "share_of_atoms": 0.75, "formation_energy_eV_per_atom": -1.351, "structure_is_from": "the Materials Project"}, {"formula": "Hg", "share_of_atoms": 0.25}], "energy_above_that_mixture_meV_per_atom": 152}, "notes_on_the_results": {"notes": ["The strongest bonds, judged by their lengths, form chains, and the shortest contact between those is Br–Br at 3.53 Å.", "The formation energy is relative to bcc K, solid Hg, α-Ga and solid Br₂.", "No moments survive from a start with parallel spins.", "The band gap is indirect, from Γ to a point near k = (0.18, 0, 0). At their nearest, the two edges' k-points lie 0.14 Å⁻¹ apart. The least direct gap lies at a point near k = (0, 0.16, 0). Here k is in the reciprocal axes of the conventional cell."]}, "run_times": {"relaxation_and_ground_state": ["The learned potential PET-MAD, first guess at the structure, which DFT may not use (16 atoms): 19 s on 4 vCPUs (AMD EPYC).", "Our DFT code, r²SCAN+rVV10 single point, 2 runs (16 atoms, 15 k-points): 13 s and 19 s (spin-polarised) on 4 vCPUs (Intel Xeon).", "Our DFT code, r²SCAN+rVV10 relaxation, 3 runs (16 atoms): from 12 s (15 k-points, 7 steps) to 15 s (96 k-points, 2 steps) on 16 vCPUs (Intel Xeon), summing to 39 s.", "Our DFT code, r²SCAN+rVV10 single point with band energies, 3 runs (16 atoms, 25 k-points): from 12 s (bands at 33 k-points) to 14 s (bands at 19 k-points) on 16 vCPUs (Intel Xeon), summing to 38 s.", "Our DFT code, r²SCAN+rVV10+SOC single point with band energies (16 atoms, 15 k-points, bands at 12 k-points): 21 s on 16 vCPUs (Intel Xeon).", "Together these used 30 vCPU-minutes."]}}